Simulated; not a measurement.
{"formula": "RbTl2Sn2Cl7", "space_group": "Imm2", "property": "effective masses", "method": {"name": "r²SCAN+rVV10 without spin–orbit coupling or phonons, as the bare bands' conductivity masses, averaged over each edge's carriers at 300 K", "program": "The DFT code and BoltzTraP2 26.3.1", "known_error": "Without spin–orbit coupling, masses in compounds of Tl, Pb, Bi, Po or At can be far off, and in our tests on two lead chalcogenides were about four times the measured ones or more."}, "notes": ["A carrier's mass is the harmonic mean over directions.", "The distance to the next band is the least at one k-point, among the states within 0.1 eV of the edge.", "Spin–orbit coupling on its heavy atoms can change the masses markedly.", "Values are capped at 50 mₑ. A heavier mass is only rough, and the interpolation's noise can make it far too light.", "Coordinates of k are in the reciprocal axes of the conventional cell.", "The remaining notes are on the crystal's structure and ground state.", "Without spin–orbit coupling, the gap in r²SCAN+rVV10 of a halide of Tl or Pb is typically about 10% too narrow.", "With spin–orbit coupling a gap in r²SCAN+rVV10 is usually too narrow, so it needn't be nearer the real one than the gap without."], "structure": {"cell": {"a": 5.5, "b": 23.607, "c": 6.16}, "sites": [["Rb", "2a", 0, 0, 0], ["Tl", "4d", 0, 0.2886, 0.4253], ["Sn", "4d", 0, 0.3906, 0.0239], ["Cl", "2b", 0, 0.5, 0.139], ["Cl", "4d", 0, 0.1029, 0.5246], ["Cl", "4d", 0, 0.268, 0.9018], ["Cl", "4d", 0, 0.4159, 0.6275]], "relaxed_in": "r²SCAN+rVV10", "starting_structure": "a calculated one from the Alexandria database"}, "values": {"electron_mass_mₑ": 1.5, "electron_masses_by_direction_mₑ": {"along c": 0.9, "along a": 2.3, "along b": 2.4}, "electron_density_of_states_mass_mₑ": 3.6, "effective_density_of_conduction_states_at_300_K_per_cm3": 1.7e+20, "conduction_bottom_at": "near k = (0.37, 0.5, 0.5)", "distance_to_the_next_conduction_band_eV": 0.01, "hole_mass_mₑ": 0.64, "hole_masses_by_direction_mₑ": {"along a": 0.22, "along c": 4.7, "along b": "over 50"}, "hole_density_of_states_mass_mₑ": 2.2, "effective_density_of_valence_states_at_300_K_per_cm3": 8.3e+19, "valence_top_at": "zone-boundary point k = (0.5, 0, 0.5)", "distance_to_the_next_valence_band_eV": 0.3}, "ground_state": {"method": "r²SCAN+rVV10", "program": "dft", "energy_above_hull_meV_per_atom": 73, "magnetic_order": "none"}, "notes_on_the_results": {"notes": ["Holes, whose edge lies at the zone-boundary point k = (0.5, 0, 0.5): 0.22 mₑ along a, 4.72 along c and 2400 along b, with a harmonic mean of 0.64. Their density-of-states mass, with all bands and valleys, is 2.21 mₑ. At the edge's own wavevector, the next band lies 0.30 eV lower. Among the states within 0.1 eV of the edge, that vertical distance is no smaller."]}, "run_times": {"this_property": ["r²SCAN+rVV10 single point with band energies, 6 runs (12 atoms, 25 k-points): from 14 s (bands at 33 k-points) to 46 s (bands at 320 k-points) on 16 vCPUs (Intel Xeon), summing to 3.2 min.", "r²SCAN+rVV10 single point with band energies (12 atoms, 25 k-points, bands at 2 k-points): 17 s on 4 vCPUs (Intel Xeon).", "BoltzTraP2, band interpolation and Boltzmann transport (12 atoms, 6 bands, 662 irreducible k-points): 11 s on 4 vCPUs (Intel Xeon).", "Together these used 54 vCPU-minutes."]}}